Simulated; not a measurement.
{"formula": "GeMoO2", "space_group": "P2/c", "property": "magnetic ground state among collinear orders", "method": {"name": "r²SCAN+U (U = 2.7 eV on Mo)", "program": "our DFT code", "known_error": "On oxides and halides with a U in our tests, it told rightly whether a magnet has a net moment or is an antiferromagnet in 158 of 184, missed measured ordered moments by 0.3 μB on average, and gave an order to 10 of 11 that really have none. Its competing phases and elements may have used one too. Put on one zero, their energies agreed within 0.13 meV per atom in nine of ten, but about one magnetic run in fifty ended in another state."}, "notes": ["The moments are spins alone, and a site's is that within a sphere whose radius is about 0.4 of its atom's shortest bond. That holds only a third to three quarters of a 4d or 5d ion's spin.", "In r²SCAN+U, our DFT code puts Mo₂O₃, of which our lists have no measured sample, 0.2 eV per Mo below a mixture of Mo and MoO₂, with the metal at its fitted energy. VASP, whose U acts on other orbitals, puts it 0.1 eV above. So the energy of a reaction in which trivalent Mo changes its valence is unsure by a few tenths of an eV per Mo, which can bear on the energy above the hull."], "caution": "Some of these results are doubtful; see the notes after them.", "values": {"magnetic_order": "antiferromagnetic", "kind_of_order_is_decided_in_this_method": true, "net_moment_μB_per_formula_unit": 0.0, "site_moments_μB": {"Mo": [1.68, -1.68]}, "list_of_orders": [{"order": "the ground state's order (spins opposed in 2/3 of the Mo–Mo pairs at 3.21 Å, 1/3 at 5.56 Å and 2/3 at 6.61 Å)", "energy_meV_per_magnetic_atom": -66}, {"order": "spins opposed in 2/3 of the Mo–Mo pairs at 3.21 Å, 1/3 at 5.56 Å and 1/3 at 6.61 Å", "energy_meV_per_magnetic_atom": -66}, {"order": "spins opposed in 2/3 of the Mo–Mo pairs at 3.21 Å, 2/3 at 5.56 Å and half at 6.61 Å", "energy_meV_per_magnetic_atom": -64}, {"order": "spins opposed in 2/3 of the Mo–Mo pairs at 3.21 Å, 2/3 at 5.56 Å and 2/3 at 6.61 Å", "energy_meV_per_magnetic_atom": -64}, {"order": "parallel spins", "energy_meV_per_magnetic_atom": 0}]}, "structure": {"cell": {"a": 6.772, "b": 3.057, "c": 5.443, "beta": 106.16}, "sites": [["Ge", "2e", 0, 0.1539, 0.25], ["Mo", "2f", 0.5, 0.7225, 0.25], ["O", "4g", 0.324, 0.2206, 0.3614]], "relaxed_in": "r²SCAN+U (U = 2.7 eV on Mo)", "starting_structure": "a calculated one from the Alexandria database"}, "ground_state": {"method": "r²SCAN+U", "program": "our DFT code", "energy_above_hull_meV_per_atom": 210}, "notes_on_the_results": {"notes": ["By their coarse meshes of k-points, the list's energies can be several meV off.", "The crystal's relaxation began in space group R-3m with 4 atoms in the primitive cell, and didn't keep that symmetry.", "Spins are opposed in all of the Mo–Mo pairs at 3.05 Å and in none at 3.21 Å. The spins form (110) layers 1.2 to 1.5 Å apart, two up and two down.", "This is the lowest state found from ten collinear starts. The list's distances and energies, per Mo, are from rougher runs with fewer k-points, on the structure relaxed from parallel spins. With the two compared states relaxed and with the full k-points, this state lies 146 meV per Mo below parallel spins. The list leaves out further states, from −64 up.", "This order ends lower than in the list, after a relaxation that strains the crystal by up to 4.9% and shifts atoms by up to 0.31 Å.", "The electrons with a U may settle in several states, and this is the lowest that a search found in this cell.", "The crystal comes out as a metal with its U, which suits insulators: a U favours moments, and an order of charges or orbitals that would open a gap can be missed.", "A U works against bonds between atoms of Mo or W, and favours moments in their place: in our tests with r²SCAN, it removed the pairs of MoO₂'s measured structure, and took the real La₂Mo₂O₇ from 9 to 67 meV per atom above the hull. Here such atoms have moments and lie near enough to bond, so those moments, the structure and any gap may be false, and the crystal may seem more stable than it is."]}}